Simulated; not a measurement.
{"formula": "TlSb5S8", "space_group": "Pc", "property": "effective masses", "method": {"name": "r²SCAN+rVV10 without spin–orbit coupling or phonons, as the bare bands' conductivity masses, averaged over each edge's carriers at 300 K", "program": "The DFT code and BoltzTraP2 26.3.1", "known_error": "We have no test on bands as narrow as its holes', whose masses depend strongly on the functional, and whose real carriers often hop as small polarons, while in our tests the electrons' masses of 12 semiconductors were 8% off HSE06's."}, "notes": ["A carrier's mass is the harmonic mean over directions.", "The distance to the next band is the least at one k-point, among the states within 0.1 eV of the edge.", "Spin–orbit coupling on its heavy atoms can change the masses markedly.", "Coordinates of k are in the reciprocal axes of the conventional cell.", "The remaining notes are on the crystal's structure and ground state.", "The gap in r²SCAN+rVV10 is typically 20 to 30% too narrow, by our tests."], "values": {"electron_mass_mₑ": 1.6, "electron_masses_by_direction_mₑ": {"at 12° from c": 0.81, "at 12° from the normal to the bc plane": 1.8, "along b": 7.5}, "electron_density_of_states_mass_mₑ": 3.2, "effective_density_of_conduction_states_at_300_K_per_cm3": 1.5e+20, "conduction_bottom_at": "near k = (0.33, 0.5, 0)", "distance_to_the_next_conduction_band_eV": 0.0, "hole_mass_mₑ": 4.3, "hole_masses_by_direction_mₑ": {"at 18° from the normal to the bc plane": 2.2, "along b": 7.5, "at 18° from c": 9.1}, "hole_density_of_states_mass_mₑ": 5.8, "effective_density_of_valence_states_at_300_K_per_cm3": 3.5e+20, "valence_top_at": "near k = (0.33, 0, −0.67)", "distance_to_the_next_valence_band_eV": 0.0}, "structure": {"cell": {"a": 8.149, "b": 19.4, "c": 12.056, "beta": 131.02}, "sites": [["Tl", "2a", 0, 0.0531, 0], ["Tl", "2a", 0.0728, 0.4443, 0.2708], ["Sb", "2a", 0.0457, 0.1288, 0.7315], ["Sb", "2a", 0.2502, 0.2629, 0.2508], ["Sb", "2a", 0.2727, 0.2273, 0.5576], ["Sb", "2a", 0.4415, 0.3708, 0.0555], ["Sb", "2a", 0.478, 0.0445, 0.4639], ["Sb", "2a", 0.4976, 0.4563, 0.7179], ["Sb", "2a", 0.6686, 0.1509, 0.2942], ["Sb", "2a", 0.6708, 0.2135, 0.998], ["Sb", "2a", 0.867, 0.2878, 0.8101], ["Sb", "2a", 0.9052, 0.3518, 0.5303], ["S", "2a", 0.0287, 0.1596, 0.211], ["S", "2a", 0.0552, 0.4016, 0.8526], ["S", "2a", 0.0706, 0.1104, 0.5408], ["S", "2a", 0.0919, 0.4608, 0.5533], ["S", "2a", 0.2408, 0.2778, 0.7293], ["S", "2a", 0.2922, 0.2262, 0.079], ["S", "2a", 0.4089, 0.0833, 0.9522], ["S", "2a", 0.4684, 0.4032, 0.2624], ["S", "2a", 0.5088, 0.0347, 0.2765], ["S", "2a", 0.5067, 0.3422, 0.6004], ["S", "2a", 0.547, 0.4936, 0.0523], ["S", "2a", 0.6188, 0.1968, 0.461], ["S", "2a", 0.6456, 0.1659, 0.8009], ["S", "2a", 0.8491, 0.323, 1.0017], ["S", "2a", 0.8614, 0.0151, 0.6803], ["S", "2a", 0.9048, 0.2928, 0.3499]], "relaxed_in": "r²SCAN+rVV10", "starting_structure": "a measured one from the Crystallography Open Database"}, "ground_state": {"method": "r²SCAN+rVV10", "program": "dft", "energy_above_hull_meV_per_atom": 0, "magnetic_order": "none"}, "run_times": {"this_property": ["r²SCAN+rVV10 single point with band energies, 7 runs (56 atoms, 8 k-points): from 28 s (bands at 2 k-points) to 26 min (bands at 320 k-points) on 16 vCPUs (Intel Xeon), summing to 78 min.", "BoltzTraP2, band interpolation and Boltzmann transport (56 atoms, 17 bands, 587 irreducible k-points): 11 s on 4 vCPUs (AMD EPYC).", "Together these used 21 vCPU-hours."]}}